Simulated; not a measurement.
{"formula": "Rb2NpSnTe4", "space_group": "P2/m", "property": "band gap", "method": {"name": "HSE06, without phonons or spin–orbit coupling", "program": "dft", "known_error": "We have no test on such magnets, and in our tests on four magnetic dioxides of actinides HSE06 missed the measured gap by 0.3 eV on average."}, "notes": ["Whether the gap is direct is judged in the zone of the magnetic cell, which is twice as large as the crystal's primitive cell and folds its bands.", "Spin–orbit coupling, which is left out, splits a partly filled f shell, and may change this gap markedly.", "The remaining notes are on the crystal's structure and ground state.", "A partly filled 5f shell has several states in r²SCAN, and a calculation can end in one that is up to 0.1 eV per atom above the lowest, with another gap and another ranking of the magnetic orders.", "The ground state's moments on neptunium are the spins alone, without the orbital moments that spin–orbit coupling brings. The real moments on neptunium, and their order, may be quite different, or they may vanish.", "r²SCAN+rVV10 can choose the wrong magnetic order, or give one to a crystal that really has none."], "values": {"band_gap_eV": 0.56, "gap_type": "direct", "least_direct_gap_eV": 0.56, "band_gap_with_spin_orbit_eV": null}, "structure": {"cell": {"a": 8.008, "b": 4.573, "c": 8.68, "beta": 107.11}, "sites": [["Rb", "1a", 0, 0, 0], ["Rb", "1e", 0.5, 0.5, 0], ["Np", "1f", 0, 0.5, 0.5], ["Sn", "1g", 0.5, 0, 0.5], ["Te", "2m", 0.2267, 0, 0.6992], ["Te", "2n", 0.2552, 0.5, 0.301]], "relaxed_in": "r²SCAN+rVV10", "starting_structure": "a calculated one from the Alexandria database"}, "ground_state": {"method": "r²SCAN+rVV10", "program": "dft", "energy_above_hull_meV_per_atom": 43, "band_gap_eV": 0.26, "band_gap_with_spin_orbit_eV": 0.25, "magnetic_order": "antiferromagnetic"}, "notes_on_the_results": {"notes": ["HSE06 with spin–orbit coupling isn't set up here for magnets. The change that the coupling makes in r²SCAN+rVV10 would leave a gap of 0.56 eV, but what it does to this partly filled shell there needn't hold in HSE06."]}, "run_times": {"this_property": ["HSE06 single point with band energies, 3 runs (16 atoms, 18 k-points, spin-polarised): from 13 min (bands at 5 k-points) to 27 min (bands at 12 k-points) on 32 vCPUs (Intel Xeon), summing to 55 min.", "PBEsol+U single point, 3 runs (16 atoms, 6 k-points, spin-polarised): 34 s to 4.5 min each on 4 vCPUs (Intel Xeon), summing to 7.7 min.", "PBEsol+U search for the lowest filling of the orbitals (16 atoms, 6 k-points, spin-polarised, light settings): 7.8 min on 4 vCPUs (Intel Xeon).", "Together these used 30 vCPU-hours."]}}